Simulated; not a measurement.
{"formula": "Y20Si12C", "space_group": "P2/m", "property": "relaxed structure and formation energy", "method": {"name": "r²SCAN", "program": "dft", "known_error": "On alloys and other crystals with few anions or none in our tests, it missed measured formation enthalpies by 0.05 eV per atom and volumes by 1.5% on average. Its competing phases and elements may have used any of our builds. Put on one zero, their energies agreed within 0.13 meV per atom in nine of ten, but about one magnetic run in fifty ended in another state."}, "notes": ["A learned potential took the relaxation's first steps, and DFT finished it. No distortion of lower symmetry was looked for, except any that an order of spins or orbitals brings, so the crystal may be unstable against one.", "The hull is built from a list of measured and predicted phases of these elements, in the same method. Most of those were relaxed by a learned potential and then loosely by DFT, which in a few left the potential's cell as it was.", "In our tests the cohesive energies of 22 transition metals missed by 0.4 eV per atom on average, and a compound carries its elements' errors in proportion.", "The states at the Fermi level are averaged over about 0.1 eV.", "A label such as Y1 counts that element's sites, in the structure's order.", "The formation energy is relative to hcp Y (ferromagnetic in r²SCAN, unlike the real metal; the moments lower that metal by about 40 meV per Y atom), diamond Si and graphite.", "Our list of phases has no other structure of this formula, so none was compared.", "The relaxed crystal is itself among the listed phases, one from the Materials Project."], "values": {"formation_energy_eV_per_atom": -0.787, "energy_above_hull_meV_per_atom": 4, "cohesive_energy_eV_per_atom": 5.21, "band_gap_eV": 0.0, "states_at_fermi_level_per_eV_per_atom": 0.52, "unenhanced_sommerfeld_coefficient_mJ_per_K2_per_mol_of_atoms": 1.22, "density_g_per_cm3": 4.44, "volume_Å3_per_atom": 24.12, "magnetic_order": "none", "dimensions_of_bonding": 3, "is_polar": false, "nearest_neighbours_Å": {"Y–C": 2.46, "Y–Si": 2.91}, "neighbours": {"Y1, Y2 and Y4": "6 Si at 3.02 to 3.09 Å and 8 Y (2 at 3.22 and 6 at 3.61 to 3.74 Å)", "Y3": "6 Si (2 at 3.01, 2 at 3.03 and 2 at 3.05 Å) and 8 Y at 3.22 to 3.66 Å", "Y5": "1 C at 2.46 Å, 5 Si (4 at 2.94 to 3.29 and 1 at 3.71 Å) and 8 Y at 3.45 to 3.71 Å", "Y6": "5 Si at 2.91 to 3.55 Å and 10 Y at 3.57 to 3.86 Å", "Y7": "1 C at 2.47 Å, 5 Si at 2.94 to 3.68 Å and 8 Y at 3.44 to 3.74 Å", "Y8": "5 Si (3 at 2.91 to 3.03 and 2 at 3.43 to 3.49 Å) and 10 Y at 3.56 to 3.86 Å", "Si1": "9 Y (8 at 2.94 to 3.29 and 1 at 3.71 Å) and 1 Si at 3.50 Å", "Si2": "9 Y at 2.92 to 3.55 Å and 1 Si at 3.57 Å", "Si3": "9 Y at 2.94 to 3.68 Å and 2 Si at 3.64 and 3.68 Å", "Si4": "9 Y at 2.91 to 3.49 Å", "C": "6 Y (2 at 2.46 and 4 at 2.47 Å) [CY₆ octahedron]"}, "lowest_mixture_of_other_formulas": [{"formula": "Y15Si9C", "space_group": "P6_3mc", "share_of_atoms": 0.758, "formation_energy_eV_per_atom": -0.794, "structure_is_by_analogy": true}, {"formula": "Y5Si3", "space_group": "P6_3/mcm", "share_of_atoms": 0.242, "formation_energy_eV_per_atom": -0.784, "structure_is_from": "the Materials Project"}], "energy_above_that_mixture_meV_per_atom": 4}, "structure": {"cell": {"a": 6.428, "b": 14.641, "c": 8.457, "beta": 90}, "sites": [["Y", "2i", 0, 0.3375, 0], ["Y", "2j", 0.5, 0.3283, 0], ["Y", "2k", 0, 0.1705, 0.5], ["Y", "2l", 0.5, 0.1627, 0.5], ["Y", "2m", 0.226, 0, 0.765], ["Y", "2n", 0.2555, 0.5, 0.2561], ["Y", "4o", 0.2266, 0.1176, 0.1179], ["Y", "4o", 0.252, 0.3785, 0.6214], ["Si", "2m", 0.2382, 0, 0.3992], ["Si", "2n", 0.2597, 0.5, 0.8947], ["Si", "4o", 0.2426, 0.1997, 0.8007], ["Si", "4o", 0.2531, 0.3032, 0.3028], ["C", "1a", 0, 0, 0]], "relaxed_in": "r²SCAN", "before_relaxation": {"source": "a calculated one from the Materials Project", "space_group": "P2/m", "cell": {"a": 6.429, "b": 14.636, "c": 8.452, "beta": 90.04}, "sites": [["Y", "2i", 0, 0.3369, 0], ["Y", "2j", 0.5, 0.3289, 0], ["Y", "2k", 0, 0.1711, 0.5], ["Y", "2l", 0.5, 0.1622, 0.5], ["Y", "2m", 0.2259, 0, 0.7651], ["Y", "2n", 0.2535, 0.5, 0.2564], ["Y", "4o", 0.2275, 0.1175, 0.1181], ["Y", "4o", 0.2525, 0.3787, 0.6213], ["Si", "2m", 0.2367, 0, 0.3993], ["Si", "2n", 0.258, 0.5, 0.895], ["Si", "4o", 0.2437, 0.1996, 0.8008], ["Si", "4o", 0.2536, 0.3031, 0.303], ["C", "1a", 0, 0, 0]]}}, "notes_on_the_results": {"notes": ["No lower state came from starting with parallel or opposed spins. The first, coarse run had moments, which died in the relaxation."]}, "run_times": {"relaxation_and_ground_state": ["The learned potential PET-MAD, first guess at the structure, which DFT may not use (33 atoms): 15 s on 4 vCPUs (Intel Xeon).", "r²SCAN single point, 15 runs: from 12 s (33 atoms, 48 k-points, light settings) to 3.3 min (66 atoms, 24 k-points, spin-polarised, light settings) on 16 vCPUs, summing to 14 min.", "r²SCAN relaxation (33 atoms, 48 k-points, spin-polarised, 5 steps): 72 s on 16 vCPUs (AMD EPYC).", "r²SCAN single point with band energies (33 atoms, 60 k-points, bands at 108 k-points): 50 s on 16 vCPUs (AMD EPYC).", "Together these used 4.2 vCPU-hours."]}}